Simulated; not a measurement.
{"material": "amorphous Sn₆₈Zn₃₂ oxide", "family": "amorphous oxide semiconductors", "design": {"base": "Sn", "second": "Zn", "second_percent": 32, "third": null, "third_percent": 0, "fourth": null, "fourth_percent": 0}, "nominal_atomic_percent": {"O": 62.69, "Sn": 25.37, "Zn": 11.94}, "method": "One cell of this glass, which learned potentials quenched from the melt and DFT then relaxed. One cell's values scatter about the glass's. Springs kept the hot anions from pairing. So fast a quench leaves more disorder than a real glass has, and the composition may really crystallise or unmix. VASP then calculated the cells in r²SCAN+rVV10 at one k-point, without spin. A cell counts as relaxed if no force is over 0.15 eV/Å. A learned potential proposes how the ions follow a strain or a field, and directions in which it slides are pinned. That can leave one cell's modulus a fifth too high. The moduli are Voigt's averages, an upper bound. Neighbours are counted within 1.32 times the cation's usual distance to its three nearest anions, and their means are over the cations. The mean bond length averages each kind of bond's median. The formation energy is from the elements' crystals and molecules, whose runs had their own cutoff and k-meshes, with no correction. The electrons' responses are plain r²SCAN's. ε∞ is from our DFT code, by perturbation theory on a 3×3×3 mesh, with the cells as VASP had relaxed them. The ions' part of κ is VASP's, with Born charges from a finite field at one k-point. The spectrum is VASP's, of independent electrons on a 3×3×3 mesh, with the empty bands raised by HSE06's shift. Tauc's line is fitted where α is 30,000 to 200,000 per cm, and no gap is given where it ends well below the cells' lowest transitions. The index is at 633 nm, from our DFT code's ε∞, with that spectrum's dispersion.", "check_against_measurements": {"summary": "Against measurements on dense films and bulk glasses of oxides and oxynitrides, this method's mean error, and its root-mean-square error in a change, were: density 1% low and 5% (45 cases); Young's modulus 18% low and 21% (29 cases); index 1% high and 3% (34 cases); dielectric constant κ 3% low and 37% (76 cases); Tauc gap 13% low and 23% (31 cases, and 1 with no value). Over amorphous materials of all sorts, they were 1% high and 2% for 50 bond lengths, and 1% high and 13% for 53 coordination numbers. No formation energy or thermal conductivity was compared. Those cases had ε∞ from VASP's finite field at one k-point, so the index and κ with our DFT code's ε∞ haven't been compared with measurements.", "properties": {"density": {"bar": "met", "least_change_taken_as_resolved": "12%"}, "Young's modulus": {"bar": "missed, with an error in a change of 21% (23% among films), against a bar of 11% and 64% for predicting no change", "least_change_taken_as_resolved": "26%"}, "refractive index": {"bar": "missed, with an error in a change of 4.1% among films, against a bar of 3.5% and 19% for predicting no change", "least_change_taken_as_resolved": "7%"}, "dielectric constant κ": {"bar": "missed, with an error in a change of 37% (45% among films), against a bar of 15% and 90% for predicting no change", "least_change_taken_as_resolved": "57%"}, "mean bond length": {"bar": "missed, with an error in a change of 2.7% among films, against a bar of 2% and 22% for predicting no change", "least_change_taken_as_resolved": "4%"}, "mean coordination number": {"bar": "missed, with an error in a change of 13% (15% among films), against a bar of 10% and 69% for predicting no change", "least_change_taken_as_resolved": "17%"}}}, "atoms_in_the_cell": {"O": 62, "Sn": 25, "Zn": 12}, "density_g_per_cm3": 6.212, "youngs_modulus_gpa": 99.84, "mean_coordination": 5.216, "mean_bond_length_angstrom": 2.03, "formation_energy_ev_per_atom": -1.671, "static_dielectric_constant": 13.462, "refractive_index": 2.144, "tauc_gap_ev": 1.88, "bulk_modulus_gpa": 104.745, "shear_modulus_gpa": 37.222, "electronic_dielectric_constant": 4.327, "hse06_gap_between_levels_at_gamma_ev": 1.795, "failures": [], "structure_from_the_learned_potential": {"cubic_cell_side_angstrom": 10.839, "positions_angstrom": {"O": [[0.375, 3.723, 7.1], [6.54, 9.488, 2.851], [4.657, 10.081, 5.008], [1.083, 9.937, 4.508], [8.923, 2.471, 3.761], [6.576, 0.375, 6.872], [6.373, 3.03, 8.56], [7.928, 7.605, 1.932], [4.399, 9.988, 8.298], [10.673, 0.659, 6.833], [1.538, 10.623, 1.33], [6.151, 5.484, 7.163], [5.661, 4.092, 4.216], [4.681, 2.491, 6.486], [6.598, 1.384, 3.959], [9.206, 10.751, 1.621], [10.045, 7.929, 3.678], [4.961, 6.954, 4.376], [0.885, 1.475, 3.405], [4.295, 7.255, 9.141], [8.077, 4.907, 2.633], [9.502, 8.256, 9.438], [1.238, 6.349, 6.11], [4.23, 0.031, 1.64], [1.408, 7.052, 9.046], [6.773, 6.825, 10.188], [10.091, 2.341, 0.697], [2.907, 9.499, 10.23], [0.003, 10.592, 9.724], [7.504, 7.059, 4.495], [8.498, 10.496, 8.688], [9.5, 5.074, 5.402], [3.057, 4.938, 3.552], [9.772, 8.423, 6.512], [1.298, 9.139, 7.298], [4.543, 1.634, 10.148], [2.933, 4.398, 8.438], [3.791, 1.627, 3.716], [1.828, 2.888, 5.221], [9.48, 2.243, 9.031], [5.828, 5.831, 1.642], [8.311, 2.503, 6.505], [1.835, 1.94, 9.486], [7.79, 4.048, 10.775], [3.797, 4.913, 6.086], [4.809, 4.413, 10.136], [3.077, 5.444, 0.868], [3.686, 7.768, 6.688], [9.754, 5.759, 0.485], [5.821, 2.989, 1.713], [7.346, 1.251, 10.264], [2.854, 2.947, 1.345], [2.666, 0.688, 6.738], [4.323, 7.957, 1.466], [8.529, 10.109, 4.675], [9.703, 5.194, 8.586], [6.358, 9.497, 10.583], [2.017, 7.474, 3.847], [0.178, 5.167, 3.224], [6.964, 8.298, 7.448], [1.133, 7.543, 1.164], [0.921, 4.474, 10.058]], "Sn": [[7.65, 1.516, 8.081], [8.66, 9.314, 2.87], [7.152, 3.166, 3.226], [1.274, 0.857, 5.374], [9.297, 0.73, 10.562], [2.825, 8.46, 8.399], [7.539, 8.565, 9.301], [3.175, 6.554, 5.184], [7.797, 5.869, 0.804], [9.804, 3.962, 10.245], [2.715, 3.56, 10.283], [9.218, 6.085, 3.778], [10.311, 9.699, 7.988], [4.69, 6.482, 0.033], [2.487, 1.222, 2.228], [3.748, 3.311, 4.877], [4.719, 10.507, 10.312], [0.969, 5.352, 8.085], [4.6, 0.353, 6.666], [6.137, 2.853, 10.574], [0.564, 8.25, 5.32], [5.913, 7.593, 2.786], [4.838, 4.108, 7.758], [1.707, 6.057, 2.332], [5.257, 0.12, 3.382]], "Zn": [[0.534, 2.041, 8.066], [1.723, 0.27, 10.302], [10.08, 1.683, 2.507], [6.261, 5.678, 5.25], [2.503, 8.903, 1.321], [8.209, 1.12, 5.145], [9.139, 4.141, 7.042], [4.342, 4.287, 2.13], [5.398, 7.251, 7.467], [7.937, 8.612, 5.826], [0.456, 4.249, 5.082], [10.814, 7.206, 10.462]]}}, "structure_relaxed_by_dft": {"cubic_cell_side_angstrom": 10.824, "positions_angstrom": {"O": [[0.374, 3.716, 7.09], [6.533, 9.478, 2.874], [4.601, 10.073, 4.992], [1.149, 9.918, 4.517], [8.931, 2.493, 3.762], [6.556, 0.373, 6.844], [6.353, 3.008, 8.545], [7.921, 7.611, 1.905], [4.402, 9.987, 8.301], [10.628, 0.655, 6.811], [1.526, 10.601, 1.344], [6.165, 5.47, 7.162], [5.665, 4.084, 4.222], [4.665, 2.483, 6.476], [6.621, 1.364, 3.925], [9.186, 10.735, 1.612], [10.044, 7.922, 3.666], [4.957, 6.947, 4.371], [0.871, 1.456, 3.406], [4.287, 7.233, 9.121], [8.059, 4.91, 2.635], [9.484, 8.246, 9.434], [1.238, 6.346, 6.089], [4.23, 0.033, 1.63], [1.411, 7.04, 9.032], [6.765, 6.81, 10.168], [10.073, 2.338, 0.692], [2.907, 9.478, 10.228], [10.817, 10.58, 9.714], [7.5, 7.062, 4.475], [8.472, 10.479, 8.65], [9.482, 5.082, 5.403], [3.062, 4.929, 3.547], [9.765, 8.402, 6.5], [1.294, 9.13, 7.309], [4.522, 1.648, 10.144], [2.933, 4.385, 8.427], [3.796, 1.64, 3.703], [1.83, 2.886, 5.208], [9.449, 2.243, 9.015], [5.823, 5.822, 1.64], [8.279, 2.516, 6.485], [1.828, 1.924, 9.476], [7.781, 4.043, 10.76], [3.796, 4.916, 6.087], [4.81, 4.41, 10.129], [3.073, 5.436, 0.861], [3.679, 7.775, 6.673], [9.746, 5.748, 0.495], [5.823, 2.982, 1.713], [7.315, 1.23, 10.264], [2.825, 2.951, 1.354], [2.643, 0.686, 6.751], [4.318, 7.944, 1.468], [8.558, 10.098, 4.668], [9.693, 5.201, 8.58], [6.343, 9.47, 10.583], [2.024, 7.464, 3.819], [0.18, 5.155, 3.217], [6.954, 8.287, 7.435], [1.126, 7.533, 1.164], [0.925, 4.453, 10.051]], "Sn": [[7.633, 1.51, 8.053], [8.649, 9.299, 2.866], [7.148, 3.164, 3.229], [1.261, 0.865, 5.374], [9.271, 0.732, 10.541], [2.826, 8.454, 8.393], [7.521, 8.549, 9.289], [3.174, 6.552, 5.172], [7.789, 5.863, 0.804], [9.792, 3.96, 10.23], [2.719, 3.537, 10.266], [9.217, 6.078, 3.769], [10.291, 9.68, 7.979], [4.68, 6.47, 0.033], [2.477, 1.222, 2.231], [3.741, 3.32, 4.868], [4.713, 10.503, 10.313], [0.97, 5.342, 8.073], [4.578, 0.352, 6.66], [6.134, 2.85, 10.561], [0.575, 8.241, 5.312], [5.906, 7.583, 2.781], [4.836, 4.105, 7.742], [1.707, 6.041, 2.32], [5.245, 0.125, 3.38]], "Zn": [[0.531, 2.033, 8.053], [1.717, 0.258, 10.295], [10.056, 1.668, 2.5], [6.278, 5.676, 5.248], [2.497, 8.887, 1.341], [8.231, 1.118, 5.133], [9.109, 4.149, 7.039], [4.347, 4.282, 2.129], [5.39, 7.238, 7.447], [7.925, 8.6, 5.817], [0.442, 4.229, 5.068], [10.804, 7.193, 10.448]]}}, "run_times": ["melt and quench on the learned potential PET-MAD-S 1.6, 3 runs (99 atoms): 2,217 to 3,724 s each on 16 vCPUs (Intel Xeon).", "r²SCAN response to a field in our DFT code, 4 runs (99 to 102 atoms): 28 to 36 s each on one H100."]}